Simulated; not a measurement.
{"formula": "SrAuZn2In", "space_group": "Imm2", "property": "optical response and colour of a metal", "method": {"name": "r²SCAN", "program": "dft", "known_error": "In our tests on 21 metals, its reflectance near 633 nm missed the measured one by 4 percentage points in the median, but by 19 to 28 in copper, TiN and AuAl₂, and in an earlier test by 38 in VN."}, "notes": ["The spectrum is that of independent particles, without local fields or spin–orbit coupling. The free electrons' damping isn't calculated, but taken as 0.1 eV. The transitions between bands are smeared by 0.1 eV, and their lifetimes, which would smooth peaks and dips, are left out.", "A reflectance is a flat surface's at normal incidence, and the colour is that of its mirror reflection in daylight. They and ε are means over polarisations. The film is free-standing and has that mean ε, and the sunlight is AM1.5G. The sphere is far smaller than the wavelength, and a value for a range is a mean over photon energy.", "r²SCAN puts the filled d bands of Au too high, so any transitions from them begin too low, in a true metal by some tenths of an eV.", "The lowest plasmon is taken as the first energy at which ε₁ rises through zero with an ε₂ under 2, or under 5 if that zero is sharp. The strongest peak of energy loss can lie far higher. Over 8 eV ε₁ often grazes zero, so the plasmon can be many eV wide, and another zero could have counted. Its energy hasn't been tested against measurement."], "structure": {"cell": {"a": 4.403, "b": 4.393, "c": 11.567}, "sites": [["Sr", "2a", 0, 0, 0], ["Au", "2a", 0, 0, 0.3937], ["Zn", "2a", 0, 0, 0.6157], ["Zn", "2b", 0, 0.5, 0.2494], ["In", "2b", 0, 0.5, 0.7488]], "relaxed_in": "r²SCAN", "starting_structure": "a calculated one from the Alexandria database"}, "values": {"unscreened_plasma_energy_of_free_electrons_eV": 5.89, "least_unscreened_plasma_energy_over_polarisations_eV": 5.43, "polarisation_of_plasmon_and_onset": "along b", "lowest_plasmon_eV": 10.5, "interband_onset_eV": null, "reflectance_percent": {"450 nm": 53, "550 nm": 70, "633 nm": 72, "650 nm": 72}, "permittivity_at_633_nm": {"ε1": -15, "ε2": 16}, "interband_ε2": {"0.5 eV": 58, "0.75 eV": 25, "1 eV": 28, "1.25 eV": 27, "1.5 eV": 23, "2 eV": 14, "3 eV": 7.1, "5 eV": 4.7}, "plasmonic_quality_−ε1/ε2_at_633_nm": 0.92, "colour_CIELAB": {"L*": 87, "a*": -4, "b*": 11, "C*": 12}, "sunlight_absorbed_by_an_opaque_piece_percent": 30, "daylight_through_a_10_nm_film_percent": 31, "width_of_hyperbolic_range_eV": 0.0, "absorption_of_a_small_sphere_in_water_um2_per_um3": {"400 to 700 nm": 25, "700 to 1350 nm": 4.5}, "mean_interband_ε2_from_800_to_2500_nm": 29}, "ground_state": {"method": "r²SCAN", "program": "dft", "energy_above_hull_meV_per_atom": 46, "magnetic_order": "none"}, "notes_on_the_results": {"notes": ["The free electrons' plasma energy is 5.89 eV (6.1 along a, 6.1 along b and 5.4 along c). The plasmon is given for light polarised along b, where the crystal conducts best. With the transitions between bands, the lowest plasmon lies at 10.50 eV, where that polarisation's ε₁ rises through zero and ε₂, with the free electrons' part, is 1.1.", "Up to 8 eV, the mean ε₂ of the transitions between bands has a local peak of 8.4 at 3.5 eV. For light polarised along b, the ε₂ of the transitions between bands is already over 1 at 0.3 eV, the lowest energy that is looked at, so no onset is given. A clear window, in which it stays under 1 just above the plasmon, is looked for only where the plasmon lies under 5 eV.", "At 633 nm, depending on the polarisation, it reflects 74% along a, 71% along b and 70% along c, a contrast of 4 points.", "The absorption of a small sphere of it in water has no strong, clear peak between 0.5 and 5 eV, but rises to 111 μm² per μm³ by 5 eV. The sphere's plasmon needs ε₁ near −3.5 and a small ε₂."]}, "run_times": {"this_property": ["r²SCAN single point with independent-particle optics (5 atoms, 512 k-points, 73 bands, k·p interpolation between the k-points): 91 s on 4 vCPUs (AMD EPYC)."]}}